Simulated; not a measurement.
{"formula": "CsKPdCl6", "space_group": "P312", "property": "band gap", "method": {"name": "HSE06, without phonons or spin–orbit coupling, but for the values that name the coupling", "program": "dft", "known_error": "We have no test on such crystals, and in our tests on nine compounds of Pd, Pt or Ir without moments, none an oxide, fluoride or chloride, HSE06 missed the measured gap by 0.3 eV on average, either way."}, "notes": ["If this gap lies between the filled and the empty d levels of Pd, excitations within that shell can absorb light far below it.", "HSE06's band edges were sought on its k-mesh, at points where the ground state's bands lie at or near their edges, and where its own levels pointed to a narrower gap. So a place that symmetry doesn't fix is usually taken from those bands, and is only rough.", "Coordinates of k are in the reciprocal axes of the conventional cell."], "structure": {"cell": {"a": 7.36, "c": 6.611}, "sites": [["Cs", "1a", 0, 0, 0], ["K", "1d", "1/3", "2/3", 0.5], ["Pd", "1f", "2/3", "1/3", 0.5], ["Cl", "6l", 0.4114, 0.0749, 0.7057]], "relaxed_in": "r²SCAN+rVV10", "starting_structure": "a calculated one from the Alexandria database"}, "values": {"band_gap_eV": 2.89, "gap_type": "indirect, but nearly direct", "valence_top_at": "M", "conduction_bottom_at": "near k = (0.67, −0.33, 0.1)", "least_direct_gap_eV": 2.92, "least_direct_gap_at": "near k = (0.67, −0.33, 0.06)", "band_gap_with_spin_orbit_eV": 2.89}, "ground_state": {"method": "r²SCAN+rVV10", "program": "dft", "energy_above_hull_meV_per_atom": 139, "band_gap_eV": 1.88, "magnetic_order": "none"}, "notes_on_the_results": {"notes": ["At their nearest, the two edges' k-points lie 0.30 Å⁻¹ apart.", "Spin–orbit coupling doesn't change the gap in r²SCAN on this structure, and so is taken not to change HSE06's."]}, "run_times": {"this_property": ["HSE06 single point with band energies (9 atoms, 36 k-points, bands at 6 k-points): 27 s on 16 vCPUs (Intel Xeon).", "r²SCAN single point, 2 runs (9 atoms): 11 s (36 k-points) and 19 s (150 k-points) on 4 vCPUs (Intel Xeon).", "r²SCAN single point with band energies, 2 runs (9 atoms, 36 k-points): 22 s (bands at 40 k-points) and 24 s (bands at 50 k-points) on 4 vCPUs (Intel Xeon).", "r²SCAN+SOC single point with band energies (9 atoms, 36 k-points, with a search for the band edges over many further k-points): 25 s on 16 vCPUs (Intel Xeon).", "Together these used 19 vCPU-minutes.", "Of these, the runs added for a study of the band edges with spin–orbit coupling (methods run: r²SCAN, r²SCAN+SOC) used 12 vCPU-minutes.", "A calculation may also rest on runs that weren't added for it."]}}